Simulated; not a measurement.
{"formula": "Sc5Ge2Se2", "space_group": "Cmce", "property": "Bader charges", "method": {"name": "r²SCAN, with Bader's analysis of the density", "program": "our DFT code", "known_error": "In our tests on over 100 crystals, our DFT code's and VASP's mean charges of an element differed by 0.01 e in the median, and by about 0.3 e at most, in perchlorates, where our DFT code's match a calculation with all the electrons."}, "notes": ["Sites are numbered by element in the order of the structure's list, and are given only where an element's atoms differ by 0.05 e or more.", "A Bader charge is not an oxidation state: in a salt it's usually smaller, and in an alloy it also counts how the atoms share the space.", "Our own script averages the atoms' charges, and gives any maximum of the density on a bond between two like atoms of a non-metal or metalloid to those atoms.", "Electrons between the atoms, as in an electride, count as an atom's unless the density has a maximum there."], "caution": "The crystal's structure or ground state is in some doubt; see the notes after the results.", "values": {"mean_charges_e": {"Sc": 1.43, "Ge": -1.99, "Se": -1.6}, "charges_of_unlike_sites_e": {"Sc1": 1.37, "Sc2": 1.45}, "mean_basin_volumes_Å3": {"Sc": 12.3, "Ge": 28.1, "Se": 30.2}}, "structure": {"cell": {"a": 13.629, "b": 7.232, "c": 7.224}, "sites": [["Sc", "4a", 0, 0, 0], ["Sc", "16g", 0.133, 0.1638, 0.3361], ["Ge", "8f", 0, 0.1367, 0.6354], ["Se", "8d", 0.2027, 0, 0]], "relaxed_in": "r²SCAN", "starting_structure": "a calculated one from the Alexandria database"}, "ground_state": {"method": "r²SCAN", "program": "our DFT code", "energy_above_hull_meV_per_atom": 75, "magnetic_order": "ferromagnetic"}, "notes_on_the_results": {"notes": ["The remaining notes are on the crystal's structure and ground state.", "DFT often gives a metal weak moments that the real one lacks, so this one's may not be real."]}, "run_times": {"this_property": ["Our DFT code, r²SCAN single point with Bader charges (18 atoms, 256 k-points, spin-polarised): 63 s on 16 vCPUs (AMD EPYC)."]}}